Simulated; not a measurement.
{"formula": "K2PtBr4", "space_group": "P4/mmm", "property": "relaxed structure and formation energy", "method": {"name": "r²SCAN+rVV10", "program": "our DFT code", "known_error": "On compounds with a large volume per atom in our tests, it missed measured formation enthalpies by 0.06 eV per atom and volumes by 1.7% on average. Its competing phases and elements may have used one too. Put on one zero, their energies agreed within 0.13 meV per atom in nine of ten, but about one magnetic run in fifty ended in another state."}, "notes": ["A learned potential took the relaxation's first steps, and DFT finished it. No distortion of lower symmetry was looked for, except any that an order of spins or orbitals brings, so the crystal may be unstable against one.", "The values with spin–orbit coupling rest on a further run, with no atom moved. All the others leave it out. In our tests on six compounds, our DFT code and VASP differed by 0.01 eV per atom on average in the coupling's effect on the formation energy.", "The hull is built from a list of measured and predicted phases of these elements, in the same method. Most of those were relaxed by a learned potential and then loosely by DFT, which in a few left the potential's cell as it was.", "In our tests the cohesive energies of 22 transition metals missed by 0.4 eV per atom on average, and a compound carries its elements' errors in proportion.", "The formation energy is relative to bcc K, fcc Pt and solid Br₂.", "Our list of phases has no other structure of this formula, so none was compared.", "In our tests on compounds of Rh, Ir, Pd, Pt or Au with oxygen or a halogen, the gap in r²SCAN+rVV10 was typically 30 to 50% narrower than HSE06's, which may itself be too wide.", "With spin–orbit coupling a gap in r²SCAN+rVV10 is usually too narrow, so it needn't be nearer the real one than the gap without."], "values": {"formation_energy_eV_per_atom": -1.267, "energy_above_hull_meV_per_atom": 36, "cohesive_energy_eV_per_atom": 3.25, "band_gap_eV": 1.65, "gap_is_direct": false, "least_direct_gap_eV": 1.68, "density_g_per_cm3": 4.33, "volume_Å3_per_atom": 32.5, "magnetic_order": "none", "formation_energy_with_spin_orbit_eV_per_atom": -1.253, "band_gap_with_spin_orbit_eV": 1.41, "least_direct_gap_with_spin_orbit_eV": 1.41, "dimensions_of_bonding": 3, "is_polar": false, "nearest_neighbours_Å": {"Pt–Br": 2.45, "K–Br": 3.35}, "neighbours": {"K": "8 Br at 3.35 Å [KBr₈ cube]", "Pt": "4 Br at 2.45 Å [PtBr₄ square]", "Br": "1 Pt at 2.45 Å and 4 K at 3.35 Å"}, "lowest_mixture_of_other_formulas": [{"formula": "K2PtBr6", "space_group": "P4/mnc", "share_of_atoms": 0.643, "formation_energy_eV_per_atom": -1.149, "structure_is_by_analogy": true}, {"formula": "KBr", "space_group": "Fm-3m", "share_of_atoms": 0.286, "formation_energy_eV_per_atom": -1.979, "structure_is_from": "the Materials Project"}, {"formula": "Pt", "share_of_atoms": 0.071}], "energy_above_that_mixture_meV_per_atom": 36}, "measured": ["The measured static permittivity is 4.2, along c, by far-infrared reflectance, on a single crystal (Adams and Hills, Journal of the Chemical Society, Dalton Transactions, 1977).", "The measured static permittivity is 7.06, in the basal plane, by far-infrared reflectance, on a single crystal (Adams and Hills, Journal of the Chemical Society, Dalton Transactions, 1977).", "Measured: formation enthalpy -923.4 kJ/mol, or -1.367 eV/atom.", "Measured: formation enthalpy -915.2 kJ/mol (298.15 K, National Bureau of Standards selected thermochemical value).", "Measured: formation enthalpy -915 kJ/mol (298 K)."], "structure": {"cell": {"a": 7.329, "c": 4.235}, "sites": [["K", "2e", 0, 0.5, 0.5], ["Pt", "1a", 0, 0, 0], ["Br", "4j", 0.2364, 0.2364, 0]], "relaxed_in": "r²SCAN+rVV10", "before_relaxation": {"source": "a calculated one from the Materials Project", "space_group": "P4/mmm", "cell": {"a": 7.406, "c": 4.365}, "sites": [["K", "2e", 0, 0.5, 0.5], ["Pt", "1a", 0, 0, 0], ["Br", "4j", 0.2343, 0.2343, 0]]}}, "notes_on_the_results": {"notes": ["The relaxed crystal is itself among the listed phases, one from the Materials Project, and the Materials Project or the COD lists a sample in its space group.", "No moments survive from a start with parallel spins.", "The band gap is indirect, from X to M. The least direct gap lies at M."]}, "run_times": {"relaxation_and_ground_state": ["Our DFT code, r²SCAN+rVV10 single point, 3 runs (7 atoms): from 9 s (24 k-points) to 11 s (54 k-points, spin-polarised) on 4 vCPUs (AMD EPYC), summing to 30 s.", "Our DFT code, r²SCAN+rVV10 relaxation (7 atoms, 54 k-points, 5 steps): 12 s on 4 vCPUs (AMD EPYC).", "Our DFT code, r²SCAN+rVV10 single point with band energies, 2 runs (7 atoms, 48 k-points): 13 s (bands at 14 k-points) and 17 s (bands at 46 k-points) on 4 vCPUs (AMD EPYC).", "Our DFT code, r²SCAN+rVV10+SOC single point with band energies (7 atoms, 24 k-points, bands at 9 k-points): 14 s on 4 vCPUs (AMD EPYC).", "Our DFT code, r²SCAN+rVV10+SOC single point with band energies (7 atoms, 24 k-points, with a search for the band edges over many further k-points): 7 s on 16 vCPUs (AMD EPYC).", "Together these used 7.6 vCPU-minutes."]}}